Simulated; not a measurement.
{"formula": "Ta2P5", "space_group": "Pnma", "property": "relaxed structure and formation energy", "method": {"name": "r²SCAN", "program": "dft", "known_error": "On compounds other than oxides and halides in our tests, it missed measured formation enthalpies by 0.06 eV per atom and volumes by 1.6% on average. Its competing phases and elements may have used any of our builds. Put on one zero, their energies agreed within 0.13 meV per atom in nine of ten, but about one magnetic run in fifty ended in another state."}, "notes": ["A learned potential took the relaxation's first steps, and DFT finished it. No distortion of lower symmetry was looked for, except any that an order of spins or orbitals brings, so the crystal may be unstable against one.", "The values with spin–orbit coupling rest on a further run, with no atom moved. All the others leave it out.", "The hull is built from a list of measured and predicted phases of these elements, in the same method. Most of those were relaxed by a learned potential and then loosely by DFT, which in a few left the potential's cell as it was.", "In our tests the cohesive energies of 22 transition metals missed by 0.4 eV per atom on average, and a compound carries its elements' errors in proportion.", "The states at the Fermi level are averaged over about 0.1 eV.", "A label such as Ta1 counts that element's sites, in the structure's order.", "The formation energy is relative to bcc Ta and black P (measured enthalpies usually start from red P or else from white P, which lies higher).", "Our list of phases has no other structure of this formula, so none was compared."], "structure": {"cell": {"a": 16.604, "b": 3.401, "c": 7.89}, "sites": [["Ta", "4c", 0.0947, 0.25, 0.1629], ["Ta", "4c", 0.2727, 0.25, 0.1711], ["P", "4c", 0.0224, 0.25, 0.8763], ["P", "4c", 0.04, 0.25, 0.4607], ["P", "4c", 0.1164, 0.25, 0.681], ["P", "4c", 0.315, 0.25, 0.4944], ["P", "4c", 0.3156, 0.25, 0.8456]], "relaxed_in": "r²SCAN", "before_relaxation": {"source": "a guess, made by putting other elements into another crystal's structure, and relaxing or resizing it with learned potentials", "space_group": "Pnma", "cell": {"a": 16.605, "b": 3.373, "c": 7.932}, "sites": [["Ta", "4c", 0.0945, 0.25, 0.1638], ["Ta", "4c", 0.2719, 0.25, 0.1705], ["P", "4c", 0.0241, 0.25, 0.8767], ["P", "4c", 0.04, 0.25, 0.4604], ["P", "4c", 0.1159, 0.25, 0.6799], ["P", "4c", 0.3138, 0.25, 0.4921], ["P", "4c", 0.3138, 0.25, 0.8465]]}}, "values": {"formation_energy_eV_per_atom": -0.601, "energy_above_hull_meV_per_atom": 45, "cohesive_energy_eV_per_atom": 5.29, "band_gap_eV": 0.0, "states_at_fermi_level_per_eV_per_atom": 0.43, "unenhanced_sommerfeld_coefficient_mJ_per_K2_per_mol_of_atoms": 1.02, "density_g_per_cm3": 7.7, "volume_Å3_per_atom": 15.91, "magnetic_order": "none", "formation_energy_with_spin_orbit_eV_per_atom": -0.597, "band_gap_with_spin_orbit_eV": 0.0, "states_at_fermi_level_with_spin_orbit_per_eV_per_atom": 0.43, "dimensions_of_bonding": 3, "is_polar": false, "nearest_neighbours_Å": {"P–P": 2.15, "Ta–P": 2.51}, "neighbours": {"Ta1 and Ta2": "8 P at 2.51 to 2.68 Å and 1 Ta at 2.96 Å", "P1": "3 P (1 at 2.19 and 2 at 2.69 Å) and 3 Ta (1 at 2.56 and 2 at 2.60 Å)", "P2": "3 P (1 at 2.15 and 2 at 2.24 Å) and 1 Ta at 2.52 Å", "P3": "2 P at 2.15 and 2.19 Å (98° apart) and 2 Ta at 2.51 Å", "P4 and P5": "5 Ta at 2.63 to 2.68 Å and 1 P at 2.77 Å"}, "lowest_mixture_of_other_formulas": [{"formula": "TaP2", "space_group": "C2/m", "share_of_atoms": 0.857, "formation_energy_eV_per_atom": -0.754, "structure_is_by_analogy": true}, {"formula": "P", "share_of_atoms": 0.143}], "energy_above_that_mixture_meV_per_atom": 45}, "notes_on_the_results": {"notes": ["Through its 8 P, Ta1 shares faces with 3 Ta, edges with 4 Ta, and corners with 4 Ta. Through its 8 P, Ta2 shares faces with 3 Ta, edges with 6 Ta, and corners with 4 Ta.", "The relaxed crystal is itself among the listed phases, one built by analogy with a form of Nb₂P₅.", "No lower state came from starting with parallel or opposed spins."]}, "run_times": {"relaxation_and_ground_state": ["The learned potential PET-MAD, first guess at the structure, which DFT may not use (28 atoms): 11 s on 4 vCPUs (Intel Xeon).", "r²SCAN single point (28 atoms, 20 k-points, spin-polarised): 57 s on 4 vCPUs (Intel Xeon).", "r²SCAN single point, 11 runs: from 10 s (28 atoms, 80 k-points, light settings) to 36 s (28 atoms, 80 k-points, spin-polarised, light settings) on 16 vCPUs, summing to 4.7 min.", "r²SCAN relaxation (28 atoms, 96 k-points, 7 steps): 14 s on 16 vCPUs (AMD EPYC).", "r²SCAN single point with band energies (28 atoms, 108 k-points, bands at 128 k-points): 39 s on 16 vCPUs (Intel Xeon).", "r²SCAN single point with density of states (28 atoms, 42 k-points, 336-point k-mesh for the density of states): 29 s on 16 vCPUs (Intel Xeon).", "r²SCAN+SOC single point with density of states (28 atoms, 42 k-points, 336-point k-mesh for the density of states): 1.7 min on 16 vCPUs (Intel Xeon).", "Together these used 2.1 vCPU-hours."]}}